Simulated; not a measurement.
{"formula": "BaNb(PO4)2", "space_group": "C2/m", "property": "vacancy", "of": {"defect": "Ba vacancy", "charge": 0}, "method": {"name": "r²SCAN supercell, relaxed in a fixed cell", "program": "dft", "known_error": "In 25 pure metals the vacancy's energy was 0.3 eV from the measured one on average and up to 1.1 eV off, and five vacancies other than O's in compounds with a gap were 0.2 to 1.1 eV too low; no alloy or metallic compound was checked, and of magnetic compounds only two oxides, whose O vacancies were 0.3 and 0.9 eV too high."}, "notes": ["It is in an antiferromagnetic supercell of 96 atoms that repeats every 10.6 Å.", "In the compound the chemical potential of Ba is at most its element's, and wherever it is lower, the vacancy costs less by as much.", "Only the neutral defect was calculated, though in a crystal with a gap a charged one may cost less.", "The remaining notes are on the crystal's structure and ground state.", "r²SCAN can choose the wrong magnetic order, or give one to a crystal that really has none."], "caution": "The crystal's structure or ground state is in some doubt; see the notes after the results.", "structure": {"cell": {"a": 8.402, "b": 5.304, "c": 7.913, "beta": 95.05}, "sites": [["Ba", "2a", 0, 0, 0], ["Nb", "2c", 0, 0, 0.5], ["P", "4i", 0.3668, 0, 0.7167], ["O", "4i", 0.2285, 0, 0.5732], ["O", "4i", 0.3106, 0, 0.8927], ["O", "8j", 0.0331, 0.2607, 0.3081]], "relaxed_in": "r²SCAN", "starting_structure": "a calculated one, made by putting other elements into a structure from the Materials Project or the Crystallography Open Database and relaxing it with the learned potential PET-OMat"}, "values": {"formation_energy_with_its_atom_put_in_its_element_eV": 5.41, "the_same_with_no_atom_moved_eV": 7.23, "element_as": "bcc Ba (space group Im-3m)", "change_of_net_moment_muB": 0.0}, "ground_state": {"method": "r²SCAN", "program": "dft", "energy_above_hull_meV_per_atom": 13, "magnetic_order": "antiferromagnetic"}, "notes_on_the_results": {"notes": ["Relaxing moves the nearest atoms: 10 O by 0.01 to 0.28 Å outwards.", "The crystal's gap in r²SCAN is 0.92 eV, and the vacancy leaves 6.0 empty states in it, about 0.6 eV above the valence band. Further empty levels lie down to about 0.2 eV under the conduction band.", "One Ba lies 9.5 Å away, about as far as the supercell reaches, yet its bond to one O, which is 7.4 Å from the defect, goes from 3.18 to 3.42 Å. So the distortion may be that of the defect and its copies together, and a lone one's may differ. A learned potential (PET-OMat) gave DFT its first guess, and found no other low minimum by pushing the atoms around this vacancy. From the undistorted crystal, DFT reached the same energy. Four further starting structures for DFT had a new bond between two of the vacancy's anions. Those gave no clearly lower form.", "The remaining notes are on the crystal's structure and ground state.", "Without a U, the gap in r²SCAN of a compound with moments on an open d shell can be several times too narrow."]}, "run_times": {"this_property": ["The learned potential PET-OMat, relaxations of a supercell with a vacancy (95 atoms, 1 defect position): 6.2 min on 16 vCPUs (AMD EPYC).", "r²SCAN relaxation in a fixed cell, 7 runs (8 k-points, spin-polarised): from 2.1 min (96 atoms, 7 steps) to 4.9 min (95 atoms, 13 steps) on 16 vCPUs (AMD EPYC), summing to 23 min.", "r²SCAN single point, 5 runs (spin-polarised): from 11 s (24 atoms, 32 k-points) to 5.0 min (95 atoms, 36 k-points) on 16 vCPUs, summing to 12 min.", "Together these used 11 vCPU-hours.", "Its runs, timed or not, include those on the perfect crystal, but not any shared ones behind its element's energy."]}}